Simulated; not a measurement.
{"formula": "CaMn6GaGe5", "space_group": "P-6m2", "property": "orbital make-up of the electronic states", "method": {"name": "r²SCAN, with Löwdin's projections of the states", "program": "our DFT code", "known_error": "In our tests on 61 crystals, our DFT code and VASP agreed within 0.05 eV on a centre and 1 point on a share nine times in ten, but another choice of orbitals often changes a share by 10 to 60% of itself, and typically moves a centre by 0.1 eV, or by 0.3 for an early metal's d and 0.7 for a metal's p."}, "notes": ["Our DFT code projects the states on free atoms' orbitals, made orthogonal by Löwdin's method, and our own script averages over energy, so counts and shares are approximate.", "A shell's centre is the mean energy of the middle 80% of its filled states, over all its element's atoms, and its marks are the means around their 10% and 90% points. Its count includes its share of the bonds, so a formally empty shell has one too.", "Energies are from the Fermi level, and states are counted down to −12 eV, or −17 for Ga 4s, Ga 4p, Ge 4s and Ge 4p. A shell may have gaps between its marks, so its centre is a mean and needn't be a level. Weight in a distant band can pull a mark far out, and the centre too.", "Densities of states are of both spins, and are converged to about 5%, except beside narrow peaks and in dips. Those at the Fermi level are averaged over about 0.1 eV, so beside a steep edge they take in its tail.", "The rest of the states lies in shells that aren't named, such as most elements' outer s, or in no orbital, as between the atoms. Most metals' empty p shells aren't projected on, so their neighbours' counts and shares take in part of that weight.", "The empty d shell of Ca is projected on for the shares, and not for the counts.", "The d shell of Ca is wide enough to take in part of the neighbours' states, so its weight at the Fermi level can be too high.", "The remaining notes are on the crystal's structure and ground state.", "r²SCAN can give a metal moments that are too large, or that the real one lacks, and can choose the wrong order.", "r²SCAN's large moments on Mn made several metals' volumes over 5% too large in our tests."], "caution": "The crystal's structure or ground state is in some doubt; see the notes after the results.", "values": {"filled_shells": {"Mn 3d": {"electrons_per_atom": 5.7, "centre_eV": -2.66, "lower_mark_eV": -4.4, "upper_mark_eV": -0.7}, "Ga 4s": {"electrons_per_atom": 1.3, "centre_eV": -6.45, "lower_mark_eV": -9.1, "upper_mark_eV": -2.6}, "Ga 4p": {"electrons_per_atom": 2.3, "centre_eV": -3.47, "lower_mark_eV": -9.2, "upper_mark_eV": -0.9}, "Ge 4s": {"electrons_per_atom": 1.5, "centre_eV": -8.85, "lower_mark_eV": -11.0, "upper_mark_eV": -4.0}, "Ge 4p": {"electrons_per_atom": 3.2, "centre_eV": -3.26, "lower_mark_eV": -6.7, "upper_mark_eV": -0.8}}, "states_at_the_fermi_level_per_eV_per_atom": 0.42, "mean_states_per_eV_per_atom_in_ranges_from_the_fermi_level": {"−1.5 to 0 eV": 0.59, "−0.3 to 0 eV": 0.56, "0 to 0.3 eV": 0.34, "0 to 1.5 eV": 0.6}, "shares_at_the_fermi_level_percent": {"Mn 3d": 64, "Ge 4p": 21, "Ca 3d": 4, "Ga 4p": 3, "Ge 4s": 2, "the rest": 6}, "states_at_the_fermi_level_per_eV_per_atom_of_its_element": {"Ca 3d": 0.22, "Mn 3d": 0.58, "Ga 4s": 0.026, "Ga 4p": 0.15, "Ge 4s": 0.024, "Ge 4p": 0.23}}, "structure": {"cell": {"a": 5.363, "c": 8.212}, "sites": [["Ca", "1a", 0, 0, 0], ["Mn", "6n", 0.5014, 0.4986, 0.2501], ["Ga", "1d", "1/3", "2/3", 0.5], ["Ge", "1c", "1/3", "2/3", 0], ["Ge", "1e", "2/3", "1/3", 0], ["Ge", "1f", "2/3", "1/3", 0.5], ["Ge", "2g", 0, 0, 0.3476]], "relaxed_in": "r²SCAN", "starting_structure": "a calculated one, made by putting other elements into a structure from the Materials Project or the Crystallography Open Database and relaxing it with the learned potential PET-OMat"}, "ground_state": {"method": "r²SCAN", "program": "our DFT code", "energy_above_hull_meV_per_atom": 69, "magnetic_order": "antiferromagnetic"}, "notes_on_the_results": {"notes": ["Within 1.5 eV of the Fermi level the density of states, per eV and atom and averaged over about 0.1 eV, is highest (0.86) at +1.30 eV. Within 1.5 eV of the Fermi level it is lowest (0.32) at +0.20 eV.", "The remaining notes are on the crystal's structure and ground state.", "A non-collinear magnetic order, of which none was calculated, is likely to be lower.", "In its magnetic order, a distortion shifts atoms by up to 0.10 Å, which is averaged out in the structure that is given."]}, "run_times": {"this_property": ["Our DFT code, r²SCAN single point with density of states, 2 runs (26 atoms, 140 k-points, 672-point k-mesh for the density of states, spin-polarised): 4.3 to 4.5 min each on 16 vCPUs (AMD EPYC).", "Of these, the runs added for the analysis of the shells (methods run: r²SCAN) used 73 vCPU-minutes.", "Of these, the runs added for the analysis of the Fermi level (methods run: r²SCAN) used 69 vCPU-minutes.", "A calculation may also rest on runs that weren't added for it."]}}